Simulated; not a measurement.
{"formula": "Ta2PtSe7", "space_group": "C2/m", "property": "band gap", "method": {"name": "HSE06, without phonons or spin–orbit coupling", "program": "dft", "known_error": "In our tests HSE06 closed several narrow gaps, of up to 0.3 eV, and an optical one of 0.75 eV. A zero can also be false where the real crystal has a lower symmetry."}, "notes": ["The calculation keeps the crystal's symmetry, so it could miss a gap that needs orbitals or charges to order, or atoms to pair."], "caution": "Some of these results are doubtful; see the notes after them.", "structure": {"cell": {"a": 14.217, "b": 3.547, "c": 18.822, "beta": 109.31}, "sites": [["Pt", "4i", 0.1899, 0, 0.2093], ["Ta", "4i", 0.2688, 0, 0.908], ["Ta", "4i", 0.3478, 0, 0.6016], ["Se", "4i", 0.0272, 0, 0.4187], ["Se", "4i", 0.0694, 0, 0.2934], ["Se", "4i", 0.1421, 0, 0.9891], ["Se", "4i", 0.2336, 0, 0.6955], ["Se", "4i", 0.2982, 0, 0.4475], ["Se", "4i", 0.3499, 0, 0.1706], ["Se", "4i", 0.4218, 0, 0.8717]], "relaxed_in": "r²SCAN+rVV10", "starting_structure": "a calculated one from the Materials Project"}, "values": {"band_gap_eV": 0.0, "band_gap_with_spin_orbit_eV": null}, "ground_state": {"method": "r²SCAN+rVV10", "program": "dft", "energy_above_hull_meV_per_atom": 4, "band_gap_eV": 0.0, "band_gap_with_spin_orbit_eV": 0.0, "magnetic_order": "none"}, "notes_on_the_results": {"notes": ["The valence and conduction bands overlap, by at least 0.18 eV.", "With spin–orbit coupling a gap may open where bands touch or cross.", "HSE06 with spin–orbit coupling gave no result. The run with spin–orbit coupling didn't finish."]}, "run_times": {"this_property": ["HSE06 single point with band energies (20 atoms, 48 k-points, bands at 5 k-points): 3.8 h on 32 vCPUs (AMD EPYC).", "HSE06 single point (20 atoms, 48 k-points): 2.0 h on 32 vCPUs (AMD EPYC).", "HSE06+SOC single point with band energies, unfinished (20 atoms, 48 k-points, bands at 2 k-points): 10 h on 32 vCPUs (AMD EPYC).", "Together these used 507 vCPU-hours."]}}